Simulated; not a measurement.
{"formula": "Fe3Au2", "space_group": "I4/mmm", "property": "Bader charges", "method": {"name": "r²SCAN, with Bader's analysis of the density", "program": "our DFT code", "known_error": "In our tests on over 100 crystals, our DFT code's and VASP's mean charges of an element differed by 0.01 e in the median, and by about 0.3 e at most, in perchlorates, where our DFT code's match a calculation with all the electrons."}, "notes": ["Sites are numbered by element in the order of the structure's list, and are given only where an element's atoms differ by 0.05 e or more.", "A Bader charge is not an oxidation state: in a salt it's usually smaller, and in an alloy it also counts how the atoms share the space.", "Our own script averages the atoms' charges, and gives any maximum of the density on a bond between two like atoms of a non-metal or metalloid to those atoms.", "Electrons between the atoms, as in an electride, count as an atom's unless the density has a maximum there.", "The values leave out spin–orbit coupling.", "The remaining notes are on the crystal's structure and ground state.", "r²SCAN puts the magnetic metals Cr, Fe and Co too low in energy beside many of their compounds, so one that has been made can seem unstable, most of all where that element is among its competing phases.", "r²SCAN can give a metal moments that are too large, or that the real one lacks, and can choose the wrong order."], "values": {"mean_charges_e": {"Fe": 0.29, "Au": -0.43}, "charges_of_unlike_sites_e": {"Fe1": 0.03, "Fe2": 0.42}, "mean_basin_volumes_Å3": {"Fe": 11.5, "Au": 18.5}}, "structure": {"cell": {"a": 2.992, "c": 15.954}, "sites": [["Fe", "2a", 0, 0, 0], ["Fe", "4e", 0, 0, 0.4164], ["Au", "4e", 0, 0, 0.1863]], "relaxed_in": "r²SCAN", "starting_structure": "a calculated one from the Alexandria database"}, "ground_state": {"method": "r²SCAN", "program": "our DFT code", "energy_above_hull_meV_per_atom": 29, "magnetic_order": "ferromagnetic"}, "notes_on_the_results": {"notes": ["The remaining notes are on the crystal's structure and ground state.", "The crystal's relaxation began in space group Immm with 5 atoms in the primitive cell, and ended within 0.03 Å of the higher symmetry of space group I4/mmm."]}, "run_times": {"this_property": ["Our DFT code, r²SCAN single point with Bader charges (5 atoms, 1,280 k-points, spin-polarised): 60 s on 4 vCPUs (AMD EPYC)."]}}